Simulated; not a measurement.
{"formula": "Sc3RuSi3", "space_group": "Pnma", "property": "orbital make-up of the electronic states", "method": {"name": "r²SCAN, with Löwdin's projections of the states", "program": "our DFT code", "known_error": "In our tests on 61 crystals, our DFT code and VASP agreed within 0.05 eV on a centre and 1 point on a share nine times in ten, but another choice of orbitals often changes a share by 10 to 60% of itself, and typically moves a centre by 0.1 eV, or by 0.3 for an early metal's d and 0.7 for a metal's p."}, "notes": ["Our DFT code projects the states on free atoms' orbitals, made orthogonal by Löwdin's method, and our own script averages over energy, so counts and shares are approximate.", "A shell's centre is the mean energy of the middle 80% of its filled states, over all its element's atoms, and its marks are the means around their 10% and 90% points. Its count includes its share of the bonds, so a formally empty shell has one too.", "Energies are from the Fermi level, and states are counted down to −12 eV, or −17 for Sc 3d and Si 3p. A shell may have gaps between its marks, so its centre is a mean and needn't be a level. Weight in a distant band can pull a mark far out, and the centre too.", "Densities of states are of both spins, and are converged to about 5%, except beside narrow peaks and in dips. Those at the Fermi level are averaged over about 0.1 eV, so beside a steep edge they take in its tail.", "The rest of the states lies in shells that aren't named, such as most elements' outer s, or in no orbital, as between the atoms. Most metals' empty p shells aren't projected on, so their neighbours' counts and shares take in part of that weight.", "The d shell of Sc is wide enough to take in part of the neighbours' states, so its weight in the filled states and at the Fermi level can be too high."], "values": {"filled_shells": {"Sc 3d": {"electrons_per_atom": 1.9, "centre_eV": -1.89, "lower_mark_eV": -5.9, "upper_mark_eV": -0.3}, "Ru 4d": {"electrons_per_atom": 7.5, "centre_eV": -2.44, "lower_mark_eV": -4.5, "upper_mark_eV": -0.8}, "Si 3p": {"electrons_per_atom": 3.1, "centre_eV": -3.15, "lower_mark_eV": -6.2, "upper_mark_eV": -1.0}}, "states_at_the_fermi_level_per_eV_per_atom": 0.44, "mean_states_per_eV_per_atom_in_ranges_from_the_fermi_level": {"−1.5 to 0 eV": 0.65, "−0.3 to 0 eV": 0.55, "0 to 0.3 eV": 0.35, "0 to 1.5 eV": 0.52}, "shares_at_the_fermi_level_percent": {"Sc 3d": 54, "Ru 4d": 19, "Si 3p": 17, "the rest": 9}, "states_at_the_fermi_level_per_eV_per_atom_of_its_element": {"Sc 3d": 0.56, "Ru 4d": 0.6, "Si 3p": 0.18}}, "structure": {"cell": {"a": 11.701, "b": 3.988, "c": 10.267}, "sites": [["Sc", "4c", 0.0195, 0.25, 0.1226], ["Sc", "4c", 0.1049, 0.25, 0.4212], ["Sc", "4c", 0.2982, 0.25, 0.1605], ["Ru", "4c", 0.1778, 0.25, 0.89], ["Si", "4c", 0.0449, 0.25, 0.6949], ["Si", "4c", 0.3225, 0.25, 0.514], ["Si", "4c", 0.3424, 0.25, 0.7516]], "relaxed_in": "r²SCAN", "starting_structure": "a calculated one from the Materials Project"}, "ground_state": {"method": "r²SCAN", "program": "our DFT code", "energy_above_hull_meV_per_atom": 0, "magnetic_order": "none"}, "notes_on_the_results": {"notes": ["Within 1.5 eV of the Fermi level the density of states, per eV and atom and averaged over about 0.1 eV, is highest (0.88) at −1.45 eV. Within 1.5 eV of the Fermi level it is lowest (0.31) at +0.20 eV."]}, "run_times": {"this_property": ["Our DFT code, r²SCAN single point with density of states (28 atoms, 108 k-points, 714-point k-mesh for the density of states): 72 s on 16 vCPUs (AMD EPYC)."]}}